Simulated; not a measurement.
{"formula": "Ni3VSe3S", "space_group": "R3m", "property": "magnetic ordering temperature, exchange couplings and magnons", "method": {"name": "r²SCAN linear response, with a classical Monte Carlo", "program": "The DFT code and UppASD 6.0.2"}, "notes": ["The spins are turned slightly, with all the electrons free to relax, and the energy is mapped on E = −Σ J e·e over pairs of unit vectors, so a positive J favours parallel spins.", "The Curie–Weiss temperature is much rougher than an ordering temperature, and can have the wrong sign where couplings compete.", "A coupling's neighbours are the number of such pairs that an atom of its first site has, on average.", "The remaining notes are on the crystal's structure and ground state.", "Without a U, r²SCAN can turn an insulating sulfide or selenide with moments into a metal, as r²SCAN did GaV₄S₈ in our tests, though most such metals had no gap in HSE06 either.", "r²SCAN can give a metal moments that are too large, or that the real one lacks, and can choose the wrong order."], "caution": "Some of these results are doubtful; see the notes after them.", "structure": {"cell": {"a": 7.578, "c": 9.413}, "sites": [["Ni", "9b", 0.1626, 0.8374, 0], ["V", "3a", 0, 0, 0.1703], ["Se", "9b", 0.1685, 0.8315, 0.2509], ["S", "3a", 0, 0, 0.9364]], "relaxed_in": "r²SCAN", "starting_structure": "a calculated one from the Open Quantum Materials Database"}, "values": {"curie_temperature_K": 221, "mean_field_temperature_K": 420, "curie_weiss_temperature_K": 420, "model_keeps_the_order": true, "magnon_bandwidth_meV": 404, "mean_spins_with_what_they_induce_μB": {"Ni": 0.97}, "chief_couplings": [{"pair": "Ni–Ni", "distance_Å": 3.7, "neighbours": 2, "J_meV": 19.4}, {"pair": "Ni–Ni", "distance_Å": 3.83, "neighbours": 4, "J_meV": 17.8}, {"pair": "Ni–Ni", "distance_Å": 3.88, "neighbours": 2, "J_meV": 17.3}, {"pair": "Ni–Ni", "distance_Å": 5.38, "neighbours": 2, "J_meV": -3.0}, {"pair": "Ni–Ni", "distance_Å": 5.38, "neighbours": 4, "J_meV": 0.0}, {"pair": "Ni–Ni", "distance_Å": 7.58, "neighbours": 4, "J_meV": -2.2}, {"pair": "Ni–Ni", "distance_Å": 7.58, "neighbours": 2, "J_meV": -0.5}, {"pair": "Ni–Ni", "distance_Å": 7.65, "neighbours": 4, "J_meV": -2.8}, {"pair": "Ni–Ni", "distance_Å": 7.65, "neighbours": 2, "J_meV": -0.4}]}, "ground_state": {"method": "r²SCAN", "program": "dft", "energy_above_hull_meV_per_atom": 18, "magnetic_order": "ferromagnetic"}, "notes_on_the_results": {"notes": ["In this calculation it is a metal. The moments on Se (0.14 μB) and S (0.12 μB) count as induced, and not as spins. Induced moments are by Hirshfeld's partitioning.", "All of one atom's couplings add up to: Ni +109 meV. The model fades them out between 12 and 24 Å, and each sum is of the faded ones, though the chief couplings are given whole.", "In the model this order is stable against every small turn, so no spiral, canting or other order lies lower.", "Moments this small change their size as they turn, which the model leaves out, so the temperatures may be wrong by a factor of two or more. Couplings that oppose this order cancel 32% of those that favour it. The Monte Carlo's figure is sensitive to errors in that share.", "The magnons are from linear spin-wave theory without anisotropy, and the stiffness D of ħω = Dq² is 63 meV Å², the geometric mean of three principal values that run from 22 to 110. That is an exchange stiffness A of 0.47 pJ/m. But the long waves depend too much on distant couplings for that to be given as a value. The higher magnons would be broadened by the electrons' spin flips. The model holds these small moments at a fixed size, so its magnons may be far off.", "The response is on a k-mesh of 729 points, with a smearing of 0.1 eV.", "A metal's distant couplings converge slowly. In our test on 142 metals of up to 16 atoms, by the force theorem, a k-mesh 1.5 times as fine, with the couplings faded out by 36 Å, changed the mean-field temperature by a median 1%. It changed those stiffnesses and magnon speeds that we would give as values by a median 3%, and one in ten by over 14%, and it reversed the order's stability against small turns in 9 of the metals."]}, "run_times": {"this_property": ["r²SCAN single point (8 atoms, 108 k-points, spin-polarised, light settings): 12 s on 4 vCPUs (AMD EPYC).", "r²SCAN single point with exchange couplings (8 atoms, 9×9×9 k-mesh, spin-polarised): 14 min on 8 vCPUs (Intel Xeon).", "UppASD, classical Heisenberg Monte Carlo temperature scan with the model's ground state and spin waves (3 spins and 1,680 couplings per cell, supercells of some thousands of spins): 8.8 min on 2 vCPUs (AMD EPYC).", "Together these used 2.1 vCPU-hours."]}}